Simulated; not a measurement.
{"formula": "Ir3PdGe4", "space_group": "Pm", "property": "plasma frequency and Fermi velocity", "method": {"name": "r²SCAN", "program": "The DFT code and BoltzTraP2 26.3.1", "known_error": "In our tests on 28 metals, its plasma frequencies missed the measured ones by 13% in the median and were mostly too high, most of all in the magnets Fe and FeSn, at 1.7 and 2.6 times the measured."}, "notes": ["BoltzTraP2 interpolated the bands from 448 irreducible k-points. The sums over the Fermi surface are at 300 K, without spin–orbit coupling. The plasma frequency is Drude's, unscreened. All electrons are taken to have one mean free path λ, which isn't calculated. Correlations that make electrons heavier are left out."], "values": {"plasma_frequency_eV": 3.84, "rms_fermi_velocity_1e5_m_per_s": 5.64, "resistivity_times_mean_free_path_1e-16_ohm_m2": 20.4, "lowest_plasma_frequency_eV": 2.1, "highest_plasma_frequency_eV": 5.52, "resistivity_times_mean_free_path_along_best_axis_1e-16_ohm_m2": 10.7, "resistivity_times_mean_free_path_along_worst_axis_1e-16_ohm_m2": 52.1}, "structure": {"cell": {"a": 5.591, "b": 3.573, "c": 6.292, "beta": 90.39}, "sites": [["Ir", "1a", 0, 0, 0], ["Ir", "1a", 0.5, 0, 0.0843], ["Ir", "1b", 0.0016, 0.5, 0.5932], ["Pd", "1b", 0.503, 0.5, 0.494], ["Ge", "1a", 0.3005, 0, 0.7183], ["Ge", "1a", 0.8204, 0, 0.3682], ["Ge", "1b", 0.1862, 0.5, 0.2164], ["Ge", "1b", 0.6985, 0.5, 0.8776]], "relaxed_in": "r²SCAN", "starting_structure": "a calculated one from the Open Quantum Materials Database"}, "ground_state": {"method": "r²SCAN", "program": "dft", "energy_above_hull_meV_per_atom": 0, "magnetic_order": "none"}, "notes_on_the_results": {"notes": ["The plasma frequency is 5.52 eV along b, 3.04 at 2° from the normal to the ab plane and 2.10 at 2° from a, with a root mean square of 3.84. On their own k-mesh, these sums have 0.28 states per eV and atom at the Fermi level.", "The resistivity times λ is 10.7 × 10⁻¹⁶ Ω m² along b, 28.6 at 3° from the normal to the ab plane and 52.1 at 3° from a, with a harmonic mean of 20.4."]}, "run_times": {"this_property": ["r²SCAN single point with band energies, 3 runs (8 atoms, 336 k-points): from 14 s (bands at 168 k-points) to 19 s (bands at 448 k-points) on 16 vCPUs (AMD EPYC), summing to 51 s.", "BoltzTraP2, band interpolation and Boltzmann transport, 2 runs (8 atoms, 4 bands): 7 s (168 irreducible k-points) and 7 s (448 irreducible k-points) on 4 vCPUs (AMD EPYC).", "Together these used 15 vCPU-minutes."]}}